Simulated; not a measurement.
{"formula": "Sc2Mn2Si2C", "space_group": "C2/m", "property": "magnetic moments under pressure", "method": {"name": "r²SCAN, from cells of slightly less and more volume with the shape and atoms relaxed, at 0 K", "program": "dft", "known_error": "In our tests of r²SCAN on three strongly magnetic metals, the net moment's fall with pressure was within 12% of the measured one in two of them, but three times too small in YFe₂, and in 29 crystals whose d ln m/d ln V was 1 or more, another meta-GGA found no magnetic order in half, and typically differed by a factor of two in the rest."}, "notes": ["The remaining notes are on the crystal's structure and ground state.", "r²SCAN can give a metal moments that are too large, or that the real one lacks, and can choose the wrong order."], "values": {"log_moment_slope_with_log_volume": 2.33, "hydrostatic_bulk_modulus_GPa": 135}, "structure": {"cell": {"a": 10.229, "b": 3.613, "c": 6.582, "beta": 125.74}, "sites": [["Sc", "4i", 0.4337, 0, 0.7134], ["Mn", "4i", 0.2043, 0, 0.0861], ["Si", "4i", 0.1415, 0, 0.6726], ["C", "2a", 0, 0, 0]], "relaxed_in": "r²SCAN", "starting_structure": "a calculated one, made by putting other elements into a structure from the Materials Project or the Crystallography Open Database and relaxing it with the learned potential PET-OMat"}, "ground_state": {"method": "r²SCAN", "program": "dft", "energy_above_hull_meV_per_atom": 0, "magnetic_order": "antiferromagnetic"}, "notes_on_the_results": {"notes": ["With 2% less and more volume (steps of 0.02 in ln V), and the shape and atoms relaxed, in the same magnetic order, the pressure changes by +2.83 and −2.59 GPa, which is a bulk modulus of 135 GPa. Each 1% of volume changes a by 0.32%, b by 0.34% and c by 0.38%, and the angles too.", "The integral of the spin density's size, which is 0.63 μB per atom, changes by −4.79% when squeezed and by +4.54% when stretched, so d ln m/d ln V is 2.33."]}, "run_times": {"this_property": ["r²SCAN relaxation in a fixed cell, 7 runs (14 atoms, 480 k-points, spin-polarised): from 34 s (1 step) to 72 s (4 steps) on 16 vCPUs (AMD EPYC), summing to 6.4 min."]}}